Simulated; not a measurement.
{"formula": "BeAl2SiN4", "space_group": "I-42m", "property": "point defect", "of": {"defect": "interstitial H"}, "method": {"name": "HSE06 supercell at one k-point, with the atoms held where r²SCAN left them after a search in PBEsol, and corrected for its size", "program": "VASP 6.6.1, with our DFT code for the band gap and the permittivities, and pydefect 0.10.1 for the correction", "known_error": "Hydrogen's levels were 0.09 eV from measured ones on average in eight semiconductors, though in wide gaps it came out deep where a shallow state is also seen."}, "notes": ["Charges from +1 to −1 were calculated, in a supercell of 96 atoms whose images lie 9.9 Å apart. There, at one mean-value k-point, away from Γ, VASP relaxed ten defect structures with PBEsol, and then, with r²SCAN, the best at each charge that the defect held. A relaxation stops, often at its first step in the second functional, once it is predicted to gain under 4 meV more in the first or 8 meV in the second, and that gain is counted. One that runs out of steps may have up to 50 meV left. The size correction (after Kumagai and Oba) uses a static permittivity of 8.1 to 8.8 by axis.", "Only its likeliest places were calculated, so a lower one may have been missed. Only the nearest neighbours are listed, so longer bonds may be left out.", "The remaining notes are on the crystal's structure and ground state.", "The gap in r²SCAN is typically 20 to 30% too narrow, by our tests."], "caution": "Some of these results are doubtful; see the notes after them.", "structure": {"cell": {"a": 4.22, "c": 8.446}, "sites": [["Be", "2a", 0, 0, 0], ["Al", "4d", 0, 0.5, 0.25], ["Si", "2b", 0, 0, 0.5], ["N", "8i", 0.2435, 0.2435, 0.3831]], "relaxed_in": "r²SCAN", "starting_structure": "a calculated one from the Alexandria database"}, "values": {"host_band_gap_eV": 4.69, "stable_charges": [1, -1], "transition_levels": [{"charges": "+1/-1", "above_valence_band_eV": 3.67, "below_conduction_band_eV": 1.02}]}, "ground_state": {"method": "r²SCAN", "program": "our DFT code", "energy_above_hull_meV_per_atom": 50, "magnetic_order": "none"}, "notes_on_the_results": {"notes": ["VASP then ran HSE06 on four of the defect's structures and on the perfect cell, with the atoms held. Those are the states that were stable in r²SCAN or might become so, and the hybrid hasn't tested any other charge. The valence-band top is the perfect cell's highest level, moved by r²SCAN's step from its k-point to the true top, and the gap of 4.7 eV is HSE06's by our DFT code.", "As the Fermi level rises through the gap, the defect's charge goes from +1 to −1. (+1/−1) lies 3.67 eV above the valence-band top and 1.02 eV below the conduction-band bottom. It takes more than one electron at once (negative U), and there the charge 0 lies 0.91 eV higher.", "Counting from the valence-band top, the study from r²SCAN's energies, in the same gap, has (+1/−1) at 3.70 eV.", "At a charge of +1, it has 1 N at 1.04 Å. At a charge of −1, it has 1 Si at 1.72 Å, 2 Al at 1.73 Å and 1 Be at 1.76 Å.", "HSE06 often makes so wide a gap too narrow, by a few tenths of an eV or, in the widest, by over 2 eV, so levels may lie further from one edge or both than is given, and one just inside the true gap may be missed."]}, "run_times": {"this_property": ["Our DFT code, r²SCAN single point (8 atoms, 128 k-points): 5 s on 4 vCPUs (Intel Xeon 6975P-C).", "Our DFT code, HSE06 single point with band energies (8 atoms, 75 k-points, bands at 1 k-point): 6 s on 16 vCPUs (Intel Xeon Platinum 8488C).", "Our DFT code, r²SCAN single point with band energies (8 atoms, 245 k-points, bands at 4 k-points): 7 s on 4 vCPUs (Intel Xeon Platinum 8259CL).", "Our DFT code, r²SCAN DFPT Γ-point phonons, permittivity and Born charges with their ground state (8 atoms, 128 k-points, further k-points of its own for the field's response): 20 s on 4 vCPUs (Intel Xeon Platinum 8124M).", "pydefect, finite-size charge corrections, 16 runs: 2 to 3 s each on 4 vCPUs, summing to 36 s.", "Its runs, timed or not, include those on the perfect crystal, and the semilocal search for the defect's structures."]}}